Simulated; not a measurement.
{"formula": "AcFeSbO6", "space_group": "P-31c", "property": "effective masses", "method": {"name": "r²SCAN+U without spin–orbit coupling or phonons, as the bare bands' conductivity masses, averaged over each edge's carriers at 300 K", "program": "The DFT code and BoltzTraP2 26.3.1", "known_error": "We have no test on magnets, whose masses depend strongly on the functional and the U."}, "notes": ["A carrier's mass is the harmonic mean over directions.", "The distance to the next band is the least at one k-point, among the states within 0.1 eV of the edge.", "The masses are averaged over magnetic domains.", "A density-of-states mass is that of one band with both spins which would hold as many carriers.", "The moments are held in their order, which a real crystal may have lost at 300 K. Another order, even of nearly the same energy, can halve or double a heavy mass.", "These masses can depend strongly on the U, and with the same U two codes differed by a quarter in one of our tests. Real carriers in such a crystal may hop as small polarons, which are left out.", "The remaining notes are on the crystal's structure and ground state.", "In our tests on oxides, the gap in r²SCAN with a U missed measured ones by 0.5 eV on average, and was about as often too wide as too narrow.", "r²SCAN+U can choose the wrong magnetic order, or give one to a crystal that really has none."], "caution": "Some of these results are doubtful; see the notes after them.", "values": {"electron_mass_mₑ": 1.2, "electron_masses_by_direction_mₑ": {"in the ab plane": 1.0, "along c": 2.2}, "electron_density_of_states_mass_mₑ": 0.72, "effective_density_of_conduction_states_at_300_K_per_cm3": 1.5e+19, "conduction_bottom_at": "M", "distance_to_the_next_conduction_band_of_its_spin_eV": 0.1, "distance_to_the_conduction_bottom_of_the_other_spin_eV": 1.5, "hole_mass_mₑ": 2.5, "hole_masses_by_direction_mₑ": {"in the ab plane": 3.0, "along c": 2.0}, "hole_density_of_states_mass_mₑ": 1.9, "effective_density_of_valence_states_at_300_K_per_cm3": 6.6e+19, "valence_top_at": "Γ", "distance_to_the_next_valence_band_of_its_spin_eV": 0.11, "distance_to_the_valence_top_of_the_other_spin_eV": 0.94}, "structure": {"cell": {"a": 5.207, "c": 10.797}, "sites": [["Fe", "2c", "1/3", "2/3", 0.25], ["Ac", "2b", 0, 0, 0], ["Sb", "2d", "2/3", "1/3", 0.25], ["O", "12i", 0.0044, 0.3826, 0.1474]], "relaxed_in": "r²SCAN+U (U = 2.5 eV on Fe)", "starting_structure": "a calculated one from the Alexandria database"}, "ground_state": {"method": "r²SCAN+U", "program": "dft", "energy_above_hull_meV_per_atom": 37, "magnetic_order": "ferromagnetic"}, "notes_on_the_results": {"notes": ["The gap of these bands, 0.32 eV, is well under HSE06's, 1.46, but HSE06 can overstate the gaps of such compounds, so either may be the nearer.", "The real crystal may be a metal, without these band edges.", "The remaining notes are on the crystal's structure and ground state.", "A distortion to a lower symmetry strains the crystal by up to 2.7% and shifts atoms by up to 0.10 Å, which is averaged out in the structure that is given."]}, "run_times": {"this_property": ["r²SCAN+U single point with band energies, 6 runs (18 atoms, 147 k-points, spin-polarised): from 30 s (bands at 65 k-points) to 3.0 min (bands at 257 k-points) on 16 vCPUs, summing to 11 min.", "BoltzTraP2, band interpolation and Boltzmann transport (18 atoms, 4 bands, 586 irreducible k-points): 24 s on 4 vCPUs (AMD EPYC).", "Together these used 3.1 vCPU-hours."]}}